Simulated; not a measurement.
{"formula": "Zn2CrF6", "space_group": "P2_1/c", "property": "refractive index and optical absorption", "method": {"name": "r²SCAN+U by independent particles, moved to HSE06's gap, without excitons, local fields, phonons or spin–orbit coupling", "program": "dft", "known_error": "We have no test on magnets, and in our tests on 54 other crystals with direct gaps over 1.2 eV, it missed the refractive index measured below the gap by 3% on average."}, "notes": ["The onsets share the error of HSE06's gap. In our tests on 44 magnetic insulators of 3d metals, HSE06 missed the measured gap, mostly an edge of absorption, by 0.7 eV on average, and was usually too wide.", "The remaining notes are on the crystal's structure and ground state.", "In our tests on five chlorides and bromides, the gap in r²SCAN with a U was up to 1.5 eV too narrow. We have tested no fluoride, whose gap may be several eV too narrow.", "r²SCAN+U can choose the wrong magnetic order, or give one to a crystal that really has none."], "caution": "Some of these results are doubtful; see the notes after them.", "values": {"refractive_index_at_long_wavelengths": 1.52, "electronic_permittivity": 2.31, "refractive_index_at_589_nm": 1.54, "refractive_index_at_589_nm_by_polarisation": {"along b": 1.52, "at 13° from c": 1.54, "at 42° from a": 1.56}, "birefringence_at_long_wavelengths": 0.032, "birefringence_at_589_nm": 0.035, "abbe_number": null, "onset_of_direct_absorption_at_1_per_μm_eV": 2.95, "onset_above_band_gap_eV": 0.39, "onset_of_direct_absorption_at_10_per_μm_eV": 7.92, "direct_absorption_at_589_nm_per_μm": 0, "efficiency_of_an_ideal_solar_cell_0.5_μm_thick_by_direct_absorption_percent": 5.0}, "structure": {"cell": {"a": 5.359, "b": 4.705, "c": 10.171, "beta": 118.19}, "sites": [["Zn", "4e", 0.3223, 0.0329, 0.8145], ["Cr", "2a", 0, 0, 0], ["F", "4e", 0.0043, 0.2079, 0.1752], ["F", "4e", 0.3337, 0.1901, 0.0047], ["F", "4e", 0.3623, 0.7227, 0.1754]], "relaxed_in": "r²SCAN+U (U = 1 eV on Cr)", "starting_structure": "a calculated one from the Alexandria database"}, "ground_state": {"method": "r²SCAN+U", "program": "dft", "energy_above_hull_meV_per_atom": 80, "magnetic_order": "ferromagnetic", "kind_of_order_is_decided_in_this_method": false}, "notes_on_the_results": {"notes": ["Every transition is moved up by 1.44 eV, which makes the least direct gap 2.59 eV, as in HSE06. The band gap in HSE06 is 2.56 eV, and without phonons nothing is absorbed between the two.", "The transition across r²SCAN+U's least direct gap, at Γ, is forbidden or nearly so: its Kane energy 2|p|²/m is under 0.01 eV. No transition at that point up to 3.0 eV higher has a mean Kane energy of 1 eV.", "Direct absorption that is under 1 per μm, but can still matter in a thick piece, begins at the least direct gap of 2.59 eV.", "Some polarisation reaches 1 per μm at 2.81 eV, and at 3.71 eV all of them do, a spread of 0.89 eV. The first polarisation lies at 57° from c and the last at 31° from c, 88° apart.", "The mean index rises by 0.0215 from 656 to 486 nm, for an Abbe number of 25.1, which doesn't count, since the crystal absorbs at or near those wavelengths.", "Sunlight (AM1.5G) offers 5.5 mA/cm² above the band gap of 2.56 eV, of which a film 500 nm thick on a mirror, with no reflection at its front, absorbs 2.4. With only the radiative loss of a perfect absorber with that gap, a film's efficiency would be 5.0%. That is as uncertain as the absorption near the edge.", "The shift exceeds the gap that it corrects, so the strength of the absorption near the edge is uncertain. Where that absorption is strong, the index is uncertain too, even at long wavelengths. In a magnet one shift for all transitions is crude, and those within an ion's own shell, which colour many such crystals, are missing.", "The remaining notes are on the crystal's structure and ground state.", "The magnetic order is undecided, since the lowest states are too close to rank with confidence.", "The gap depends on the order: in r²SCAN+U and on the same k-points, another state, with opposed spins and no net moment, has a gap that is 0.06 eV wider."]}, "run_times": {"this_property": ["HSE06 single point with band energies (18 atoms, 32 k-points, bands at 4 k-points, spin-polarised): 34 s on 16 vCPUs (AMD EPYC).", "r²SCAN+U single point with independent-particle optics (18 atoms, 196 k-points, 98-point k-mesh for the optics, 145 bands, k·p interpolation between the k-points, spin-polarised): 39 s on 16 vCPUs (AMD EPYC).", "r²SCAN+U single point with independent-particle optics (18 atoms, 196 k-points, 1 k-point for the optics, 33 empty bands, spin-polarised): 37 s on 16 vCPUs (AMD EPYC).", "Together these used 29 vCPU-minutes."]}}